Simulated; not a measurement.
{"property": "adsorption energy", "adsorbate": "HCHO", "adsorbate_name": "formaldehyde", "adsorbate_formula": "CH2O", "surface": "amorphous SiO₂ with 4.1 OH per nm²", "series": ["Adsorption of aldehydes and ketones on amorphous SiO₂ with 4.1 OH per nm², changing the groups on the carbonyl", "Adsorption of HCHO on hydroxylated amorphous oxides, changing the oxide", "Adsorption of HCHO on hydroxylated SiO₂, changing its form and face", "Adsorption of HCHO on the metals, nitrides and oxides that meet in selective deposition, changing the surface"], "definition": "The energy of the slab with one adsorbate, less those of the relaxed clean slab and the free adsorbate, so that a negative one means binding. It has no zero-point, thermal or spin–orbit term.", "method": "Plane-wave PAW DFT, with a dipole correction and Gaussian smearing of 0.01 eV, extrapolated to none. r²SCAN+rVV10 relaxed the slabs at a cutoff of 570 eV with the Γ point. rev-vdW-DF2, RPBE-D3, HSE06-D3 and ωB97M-V are self-consistent single points on those structures, at 510 eV (570 for ωB97M-V). D3 is the dftd3 library's, with zero damping for RPBE and Becke–Johnson damping for HSE06. The free adsorbate is in a box, at Γ. The DFT code's cutoffs are the middle of a smooth edge, and its single points have its search for lower electronic states. The slab's runs have no spin, and that with the adsorbate was tested for a magnetic state.", "slab": "The slab was cut from a glass that the learned potential PET-MAD-S 1.6 quenched from the melt, and that r²SCAN+rVV10 relaxed to zero stress. Its lower part is held, and the cut bonds there are capped with H or OH. That potential chose which silanols to condense, and annealed the top, and r²SCAN+rVV10 then chose among several forms. Its cell has 60 O, 29 Si and 12 H, and one adsorbate on one side, which is 0.69 per nm².", "search": "The learned potential PET-MAD with D3 proposed poses from 80 starts and 48 further moves, and a second search proposed other sites for a product. DFT took a few steps in 13 trials, and went on to relax 5. The search was for the whole molecule, and didn't look for its reactions, whose products may lie much lower. Starts were put in contact, so a barrier may lie between the gas and a structure here.", "known_errors": "Against 14 measured energies of small molecules on hydroxylated silica, r²SCAN+rVV10 failed our check. It missed them by 0.51 eV on average (95% of their mean), mostly binding too strongly, and changes between like cases by 0.30 eV (326%). The other methods' errors in the energies were 83% in rev-vdW-DF2, 78% in RPBE-D3, 101% in HSE06-D3 and 93% in ωB97M-V. All but one of those cases set a powder against the best site of a small patch of glass, which has deep hollows and strained Si. They leave out additions across a Si–O bond, by a rule made after the first results. On quartz, the one crystal, r²SCAN+rVV10's error was 5%. In 76 adsorptions of molecules on silicon and, less often, its oxide and nitride, mostly weak ones, the mean differences from our values corrected to CCSD(T) were 8% (0.05 eV) for r²SCAN+rVV10, 10% for rev-vdW-DF2, 12% for ωB97M-V, 15% for RPBE-D3 and 17% for HSE06-D3. In 70 random cases, two searches that were at least as thorough as this one differed by over 0.05 eV in five (by up to 1.2 eV, or about 50%), and in a sixth only one of them found a minimum with the molecule whole. So a lower structure is missed in a few per cent or more. In 25 cases, 1.3 to 2 times the area moved the energy by 0.02 eV on average (1%), and 0.19 at most. In 27 cases on nine crystalline faces, a slab half as thick again moved it by 0.01 eV on average (1%) and 0.08 at most, but on rutile TiO₂(110) the thickness moved it by up to 0.3 eV (12%). ", "notes": ["This is one patch of 1.5 nm² of one glass, whose sites differ from each other and from other patches'. It has strained small rings, and hollows about 5 Å deep.", "The energies here count from a higher, metastable form."], "adsorption_energy_eV": {"r²SCAN+rVV10": -0.72, "rev-vdW-DF2": -0.69, "RPBE-D3": -0.67, "HSE06-D3": -0.74, "ωB97M-V": -0.71}, "agreement": "The 5 functionals agree on the sign. They span 0.07 eV, or 10% of r²SCAN+rVV10's value.", "lower_product_from_another_start": {"about": "So in r²SCAN+rVV10 the whole adsorbate is at best metastable. The barrier to this wasn't calculated and may be high, and other products may lie lower.", "binding": "Its O is bonded to 1 Si of the surface; its C is bonded to 1 O of the surface. It has gone into one of the slab's bonds. Within the slab 1 Si–O bond opened.", "energy_from_the_same_zero_eV": {"r²SCAN+rVV10": -1.64, "rev-vdW-DF2": -1.49, "RPBE-D3": -1.33, "HSE06-D3": -1.66, "ωB97M-V": -1.57}}, "log10_of_the_desorption_rate_per_s": {"about": "Only an estimate, which takes the binding energy for the barrier. Its prefactor of 1e15 per second is assumed, and could be off by two or three powers of ten. Each 0.1 eV of error in the energy is about another, and r²SCAN+rVV10 mostly binds too strongly, so the true rate is probably higher, and may lie outside the range. A reaction may come first.", "150 °C": {"r²SCAN+rVV10": 6, "range_over_the_functionals": [6, 7]}, "300 °C": {"r²SCAN+rVV10": 9, "range_over_the_functionals": [8, 9]}}, "in_r²SCAN+rVV10": {"geometry": {"about": "A bond here is a distance within 0.4 Å of the sum of two covalent radii, or 0.3 Å with H.", "binding": "No atom of it is within bonding distance of the surface. It accepts 2 hydrogen bonds.", "hydrogen_bonds_ang": [{"surface O–H···O": 1.84}, {"surface O–H···O": 1.89}], "height_of_its_lowest_C_over_the_outermost_O_ang": -0.85, "its_most_changed_bonds_free_and_adsorbed_ang": {"C–O": [[1.198, 1.212]], "C–H": [[1.109, 1.1], [1.109, 1.102]]}, "largest_move_in_the_slab_but_for_H_ang": {"O": 0.18}, "shortest_distance_to_its_periodic_images_ang": 10.21}, "parts_of_the_energy_eV": {"straining_the_slab": 0.16, "straining_the_adsorbate": 0.01, "joining_the_two_in_those_shapes": -0.89}, "rVV10's_term_within_the_whole_eV": -0.15, "bader_charges_e": {"net_on_the_adsorbate's_atoms": 0.04, "at_its_closest_bonds_before_and_after": {"surface H (which had bonds to 1 O)": [0.62, 0.65], "adsorbate O (which had bonds to 1 C)": [-1.14, -1.18]}}, "dipole_of_the_free_adsorbate_debye": 2.3, "shift_of_the_vacuum_level_on_adsorption_eV": 0.27, "vibrations": {"about": "Harmonic and unscaled. The slab is fixed. Modes against the surface are rough, and those under 100 cm⁻¹ aren't listed.", "free_per_cm": [2906, 2856, 1813, 1530, 1265, 1194], "adsorbed_per_cm": [3034, 2938, 1762, 1524, 1267, 1213, 270, 213, 162, 106], "change_of_zero_point_energy_on_adsorption_eV": 0.07}, "other_relaxed_structures": [{"binding": "No atom of it is within bonding distance of the surface. It accepts 1 hydrogen bond.", "energy_from_the_same_zero_eV": -0.64}, {"binding": "No atom of it is within bonding distance of the surface, and it has no ordinary hydrogen bond.", "energy_from_the_same_zero_eV": -0.38}], "structure": {"about": "In Å, from the slab's nearest atom, with z along the outward normal.", "cell_ang": [[12.048, 0.0, 0.0], [-0.184, 12.041, 0.0], [0.0, 0.0, 28.0]], "adsorbate": ["C 2.14 -1.87 -0.47", "O 1.04 -1.51 -0.11", "H 2.40 -2.94 -0.50", "H 2.90 -1.15 -0.78"], "nearest_atoms_of_the_slab": ["H 0.00 0.00 0.00", "H -0.13 -2.98 0.13", "O 1.90 -0.06 -3.14", "O -0.71 0.67 0.01", "O -0.53 -3.84 -0.05", "O 3.15 -5.04 -2.52", "O 2.15 -2.71 -3.56", "O -1.11 -2.79 -2.40", "Si 2.21 -4.35 -3.66", "Si 1.50 -1.32 -4.13", "Si -1.51 -3.94 -1.32", "Si 1.38 1.50 -3.06", "O 0.72 -4.89 -3.42"]}}, "orbital_levels_from_the_vacuum_eV": {"about": "A thin slab's edges differ from a thick crystal's, and may be those of either face. An empty level within 1.2 eV of the vacuum is left out.", "r²SCAN+rVV10": {"clean_slab_over_the_whole_zone": {"highest_filled": -8.15, "lowest_empty": -1.94}, "free_adsorbate": {"highest_filled": -6.51, "lowest_empty": -2.29}, "with_the_adsorbate_on_the_mesh": {"highest_filled": -8.33, "lowest_empty": -3.87, "shares_of_those_on_the_adsorbate": [0.07, 0.95]}}, "HSE06": {"clean_slab_over_the_whole_zone": {"highest_filled": -9.09, "lowest_empty": -1.75}, "free_adsorbate": {"highest_filled": -7.45, "lowest_empty": -1.79}, "with_the_adsorbate_on_the_mesh": {"highest_filled": -9.25, "lowest_empty": -3.26, "shares_of_those_on_the_adsorbate": [0.55, 0.95]}}}, "runs_below": "They are those on the slab with its adsorbate, and any that ran out of memory. The references' had like inputs, and are left out with their warnings. The first steps were stopped after six on purpose, which the DFT code can call a failure.", "run_times": ["search for poses with the learned potential PET-MAD-S 1.6.0 and D3 (105 atoms): 1,028 s on 16 vCPUs (AMD EPYC).", "r²SCAN+rVV10 first steps from several poses in the DFT code, 4 runs (105 atoms): 98 to 287 s each on 8 vCPUs (AMD EPYC).", "r²SCAN+rVV10 relaxation, 5 runs (105 atoms): 22 to 260 s each on 8 vCPUs (AMD EPYC).", "relaxations with a learned potential, and not DFT (105 atoms): 38 s on one shared H100.", "r²SCAN+rVV10 forces at displaced structures, for vibrations, in the DFT code (105 atoms): 784 s on 8 vCPUs (AMD EPYC).", "r²SCAN+rVV10 single point, 4 runs (105 atoms): 62 to 137 s each on 8 vCPUs (AMD EPYC, Intel Xeon).", "rev-vdW-DF2 and RPBE single points, 2 runs (105 atoms): 32 to 35 s each on 8 vCPUs (AMD EPYC).", "HSE06 single point, 2 runs (105 atoms): 11 to 13 s each on one H200.", "ωB97M-V single point, 2 runs (105 atoms): 15 to 20 s each on one H200."]}